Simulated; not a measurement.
{"formula": "WPt8", "space_group": "I4/mmm", "property": "Bader charges", "method": {"name": "r²SCAN, with Bader's analysis of the density", "program": "our DFT code", "known_error": "In our tests on over 100 crystals, our DFT code's and VASP's mean charges of an element differed by 0.01 e in the median, and by about 0.3 e at most, in perchlorates, where our DFT code's match a calculation with all the electrons."}, "notes": ["Sites are numbered by element in the order of the structure's list, and are given only where an element's atoms differ by 0.05 e or more.", "A Bader charge is not an oxidation state: in a salt it's usually smaller, and in an alloy it also counts how the atoms share the space.", "Our own script averages the atoms' charges, and gives any maximum of the density on a bond between two like atoms of a non-metal or metalloid to those atoms.", "Electrons between the atoms, as in an electride, count as an atom's unless the density has a maximum there.", "The values leave out spin–orbit coupling."], "values": {"mean_charges_e": {"W": 1.55, "Pt": -0.19}, "charges_of_unlike_sites_e": {"Pt1": -0.23, "Pt2": -0.16}, "mean_basin_volumes_Å3": {"W": 12.0, "Pt": 15.7}}, "structure": {"cell": {"a": 8.383, "c": 3.912}, "sites": [["W", "2a", 0, 0, 0], ["Pt", "8h", 0.3392, 0.3392, 0], ["Pt", "8i", 0.3284, 0, 0]], "relaxed_in": "r²SCAN", "starting_structure": "a calculated one, made by putting other elements into a structure from the Materials Project or the Crystallography Open Database and relaxing it with the learned potential PET-OMat"}, "ground_state": {"method": "r²SCAN", "program": "our DFT code", "energy_above_hull_meV_per_atom": 0, "magnetic_order": "none"}, "run_times": {"this_property": ["Our DFT code, r²SCAN single point with Bader charges (9 atoms, 648 k-points): 24 s on 4 vCPUs (AMD EPYC)."]}}